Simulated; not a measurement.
{"formula": "K7BaY2B15O30", "space_group": "R32", "property": "point defect", "of": {"defect": "F on O's site", "site": ["O", "18f", 0.0367, 0.1455, 0.6314]}, "method": {"name": "r²SCAN supercell at one k-point, searched from several starting structures in PBEsol, corrected for its size, and set against HSE06's band edges", "program": "VASP 6.6.1, with our DFT code for the band edges and the permittivity, and pydefect 0.10.1 for the correction"}, "notes": ["The remaining notes are on the crystal's structure and ground state.", "The gap in r²SCAN is typically 20 to 30% too narrow, by our tests."], "caution": "Some of these results are doubtful; see the notes after them.", "structure": {"cell": {"a": 13.005, "c": 15.849}, "sites": [["K", "3a", 0, 0, 0], ["K", "9d", 0.4888, 0, 0], ["K", "9e", 0.4656, 0, 0.5], ["Ba", "3b", 0, 0, 0.5], ["Y", "6c", 0, 0, 0.2685], ["B", "9d", 0.7484, 0, 0], ["B", "18f", 0.0795, 0.544, 0.2874], ["B", "18f", 0.1006, 0.8711, 0.1297], ["O", "18f", 0.005, 0.8167, 0.0756], ["O", "18f", 0.0082, 0.4746, 0.2203], ["O", "18f", 0.0364, 0.5974, 0.3406], ["O", "18f", 0.0367, 0.1455, 0.6314], ["O", "18f", 0.0639, 0.1671, 0.1955]], "relaxed_in": "r²SCAN", "starting_structure": "a measured one from the Crystallography Open Database"}, "values": {"host_band_gap_eV": 6.18, "stable_charges": [1, 0, -1], "transition_levels": [{"charges": "+1/0", "above_valence_band_eV": 5.07, "below_conduction_band_eV": 1.11}, {"charges": "0/-1", "above_valence_band_eV": 5.55, "below_conduction_band_eV": 0.63}], "formation_energy_with_fermi_level_at_valence_band_top_eV": {"+1": -2.65, "0": 2.42, "-1": 7.97}, "formation_energy_with_fermi_level_in_mid_gap_eV": 0.44, "growth_for_these_energies": {"favours_the_defect": "most", "chemical_potentials_from_elements_at_0_K_eV": {"F": -5.08, "O": -4.43}, "in_equilibrium_with": ["solid K₂B₄O₇ from the Materials Project", "solid YBO₃ from the Materials Project", "solid KBaY(BO₃)₂ from the Materials Project", "solid BaB₆ from the Materials Project", "solid BaF₂ from the Materials Project", "solid KBO₂ from the Materials Project"]}, "unpaired_electrons": {"+1": 0, "0": 1, "-1": 0}, "capture_of_a_carrier": {"charge_before": 0, "captures": "hole", "zero_phonon_line_eV": 5.07, "relaxation_energy_eV": 2.4, "mean_phonon_energy_meV": 93, "huang_rhys_factor": 25.8, "classical_barrier_to_nonradiative_capture_eV": 0.74, "emission_peak_if_radiative_eV": 2.67, "emission_width_at_300_K_eV": 1.14}}, "ground_state": {"method": "r²SCAN", "program": "our DFT code", "energy_above_hull_meV_per_atom": 4, "magnetic_order": "none"}, "notes_on_the_results": {"notes": ["Charges from +1 to −1 were calculated, in a supercell of 110 atoms whose images lie 13.0 Å apart. There, at one mean-value k-point, away from Γ, VASP relaxed 13 defect structures with PBEsol, and then, with r²SCAN, the best at each charge that the defect held. A relaxation stops, often at its first step in the second functional, once it is predicted to gain under 4 meV more in the first or 8 meV in the second, and that gain is counted. One that runs out of steps may have up to 50 meV left. The size correction (after Kumagai and Oba) uses a static permittivity of 6.3 to 7.7 by axis. Of three sites it is on the one that is lowest at a charge of +1, by 0.41 and 1.15 eV in PBEsol. Its other charges were started only there, and on another site its levels may differ. Of the five sites that O has, only three were calculated.", "Aligned by the mean electrostatic potential, HSE06's valence-band top lies 0.85 eV below r²SCAN's, and its conduction-band bottom 0.33 eV above r²SCAN's, whose gap is 5.00 eV with the supercell's settings. Unless it is said below, a deep level stays put while those edges move, so its depth changes by that edge's shift.", "At a charge of +1, it has 1 B at 1.39 Å, where O had 1 B at 1.34 Å. At a charge of 0, with one unpaired electron and 53% of the atoms' spin on one B, it has 1 B at 1.50 Å, where O had 1 B at 1.34 Å. At a charge of −1, it has 1 Y at 2.19 Å, 1 K at 2.51 Å, 1 Ba at 2.64 Å and 1 B at 2.64 Å, where O had 1 B at 1.34 Å, 1 Y at 2.33 Å and 1 Ba at 2.69 Å, and lies 0.5 Å off the site, and one B atom has moved 1.3 Å away from the defect's site.", "These energies put the crystal 4 meV per atom above its competing phases of other formulas, which is within the functional's error, so it is taken as level with them, which narrows the chemical potentials' range or fixes them.", "At a charge of 0 the defect can capture a hole from the valence-band top, which frees 5.07 eV. The atoms then move, by 4.3 amu^½ Å in mass-weighted distance, and give 2.40 eV to phonons, so the emission peaks at 2.67 eV. Of that relaxation, 0.46 eV is the correction for the cell's size, mostly for the ions' polarisation beyond it. The motion and its forces are only those within the cell. By the forces that set off that motion, the phonons' mean energy is 93 meV, and so the Huang–Rhys factor is 26. That makes the band 1.11 eV wide at half its height in the cold, and 1.14 eV at 300 K. The two states' parabolas cross 0.74 eV up, which is the classical barrier to capture without light. Any error in HSE06's gap passes into these energies. Stiff modes rule the phonons' mean energy, so the Huang–Rhys factor is a lower bound. The hole is taken from its band's edge, though by this method it first traps itself in this crystal, by 1.22 eV, which would lower the zero-phonon line by as much. In our tests in GaN, this method's emission peaks were 0.15 to 0.9 eV too low.", "F₂ and O₂ are taken as no richer than at 1000 K and 1 bar, and all else is at 0 K. With the Fermi level less than 2.65 eV above the valence-band top its energy is below zero, so it would form until it had pushed the Fermi level back.", "Only the nearest neighbours are listed, so longer bonds may be left out. HSE06 often makes so wide a gap too narrow, by a few tenths of an eV or, in the widest, by over 2 eV, so levels may lie further from one edge or both than is given, and one just inside the true gap may be missed. The edges' error also passes into the formation energies of charged states, and of those with a shallow or localised carrier."], "on_the_method": {"known_error": "Twenty donors' levels were 0.15 eV from measured ones on average, but the seven deeper than 0.1 eV were 0.4 off and the worst 1.4; formation energies were 0.5 eV off for Schottky and Frenkel pairs, nearly all in halides, and a like calculation of neutral oxygen vacancies was 0.8 eV off."}}, "run_times": {"this_property": ["Our DFT code, r²SCAN single point (55 atoms, 3×3×3 k-mesh): 13 s on 16 vCPUs (Intel Xeon).", "Our DFT code, HSE06 single point (55 atoms, 2×2×2 k-mesh): 1.7 min on 16 vCPUs (AMD EPYC).", "Our DFT code, r²SCAN single point with band energies (55 atoms, 32 k-points, bands at 4 k-points): 26 s on 16 vCPUs (Intel Xeon).", "Our DFT code, r²SCAN DFPT Γ-point phonons, permittivity and Born charges with their ground state (55 atoms, 3×3×3 k-mesh, further k-points of its own for the field's response): 8.7 min on 16 vCPUs (Intel Xeon).", "pydefect, finite-size charge corrections, 14 runs: 2 s each on 4 vCPUs, summing to 28 s.", "Its runs, timed or not, include those on the perfect crystal, and any on an element, but not those behind its hull of competing phases."]}}